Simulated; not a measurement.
{"formula": "Cs3Ce2YSe6", "space_group": "C2/m", "property": "magnetic ground state among collinear orders", "method": {"name": "r²SCAN+rVV10", "program": "dft", "known_error": "On compounds of Ce, Yb and the actinides in our tests, it told rightly whether a magnet has a net moment or is an antiferromagnet in 29 of 41, and gave moments to 30 of 43 that have no magnetic order. Its competing phases and elements may have used any of our builds. Put on one zero, their energies agreed within 0.13 meV per atom in nine of ten, but about one magnetic run in fifty ended in another state."}, "notes": ["The moments are spins alone, and a site's is that within a sphere whose radius is about 0.4 of its atom's shortest bond.", "r²SCAN leaves the 4f electron of trivalent Ce at the Fermi level, which can make an insulator a metal. A partly filled 4f shell has several states in r²SCAN, and a calculation can end in one that is up to 0.1 eV per atom above the lowest.", "The moment on Ce is the spin alone, without the orbital moment, which opposes the spin and is usually larger."], "caution": "Some of these results are doubtful; see the notes after them.", "values": {"magnetic_order": "antiferromagnetic", "kind_of_order_is_decided_in_this_method": false, "net_moment_μB_per_formula_unit": 0.0, "site_moments_μB": {"Ce": [1.02, -1.02]}, "list_of_orders": [{"order": "spins opposed in all of the Ce–Ce pairs at 4.34 Å and all at 8.68 Å", "energy_meV_per_magnetic_atom": -0.5}, {"order": "the ground state's order (spins opposed in all of the Ce–Ce pairs at 4.34 Å and none at 8.68 Å)", "energy_meV_per_magnetic_atom": -0.5}, {"order": "spins opposed in 2/3 of the Ce–Ce pairs at 4.34 Å and all at 8.68 Å", "energy_meV_per_magnetic_atom": -0.1}, {"order": "spins opposed in 2/3 of the Ce–Ce pairs at 4.34 Å and none at 8.68 Å", "energy_meV_per_magnetic_atom": -0.1}, {"order": "parallel spins", "energy_meV_per_magnetic_atom": 0}]}, "structure": {"cell": {"a": 7.526, "b": 13.034, "c": 8.682, "beta": 106.8}, "sites": [["Cs", "2a", 0, 0, 0], ["Cs", "4g", 0, 0.3313, 0], ["Ce", "4h", 0, 0.1665, 0.5], ["Y", "2d", 0, 0.5, 0.5], ["Se", "4i", 0.2395, 0, 0.6905], ["Se", "8j", 0.2252, 0.338, 0.6894]], "relaxed_in": "r²SCAN+rVV10", "starting_structure": "a calculated one from the Alexandria database"}, "ground_state": {"method": "r²SCAN+rVV10", "program": "dft", "energy_above_hull_meV_per_atom": 3}, "notes_on_the_results": {"notes": ["By their coarse meshes of k-points, the list's energies can be several meV off.", "The lowest orders that were compared lie within 1 meV per magnetic atom of each other, so in this method the crystal would order only below about 10 K, if at all, unless other pairs of spins couple more strongly.", "The magnetic order is undecided, since the lowest states are too close to rank with confidence. One of them has a net moment of 2.0 μB per formula unit, and the values are for another. Spins are opposed in all of the Ce–Ce pairs at 4.34 Å. The spins form alternating (010) layers, 2.2 to 4.3 Å apart.", "This is the lowest state found from 13 collinear starts. The list's distances and energies, per Ce, are from rougher runs with fewer k-points, on the structure relaxed from parallel spins. With the full k-points, and relaxed only where that promised a gain, this state lies 0.5 meV per Ce below parallel spins. Relaxing this order promised next to no gain, so its structure is the one to which the parallel start relaxed. The gap depends on the order: in r²SCAN+rVV10 and on the same k-points, another state, with a net moment of 2.0 μB per formula unit, has a gap that is 0.09 eV narrower. The list leaves out further states, from −0.1 up.", "Beside the open 4f shell of trivalent Ce, the gap in r²SCAN+rVV10 usually opens at the 4f levels, and one of this size was typically a third of HSE06's in our tests."]}}